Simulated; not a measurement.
{"formula": "PdVSe4", "space_group": "C2/m", "property": "relaxed structure and formation energy", "method": {"name": "r²SCAN+rVV10", "program": "dft", "known_error": "On layered crystals in our tests, it missed measured formation enthalpies by 0.08 eV per atom and volumes by 1.9% on average. Its competing phases and elements may have used any of our builds. Put on one zero, their energies agreed within 0.13 meV per atom in nine of ten, but about one magnetic run in fifty ended in another state."}, "notes": ["A learned potential took the relaxation's first steps, and DFT finished it. No distortion of lower symmetry was looked for, except any that an order of spins or orbitals brings, so the crystal may be unstable against one.", "The hull is built from a list of measured and predicted phases of these elements, in the same method. Most of those were relaxed by a learned potential and then loosely by DFT, which in a few left the potential's cell as it was.", "In our tests the cohesive energies of 22 transition metals missed by 0.4 eV per atom on average, and a compound carries its elements' errors in proportion.", "The states at the Fermi level are averaged over about 0.1 eV.", "A label such as Se1 counts that element's sites, in the structure's order.", "The formation energy is relative to fcc Pd (ferromagnetic in r²SCAN+rVV10, unlike the real metal; the moments lower that metal by about 10 meV per Pd atom), bcc V and trigonal Se.", "Our list of phases has no other structure of this formula, so none was compared.", "Without a U, r²SCAN+rVV10 can turn an insulating sulfide or selenide with moments into a metal, as r²SCAN did GaV₄S₈ in our tests, though most such metals had no gap in HSE06 either.", "r²SCAN+rVV10 can give a metal moments that are too large, or that the real one lacks, and can choose the wrong order."], "values": {"formation_energy_eV_per_atom": -0.537, "energy_above_hull_meV_per_atom": 52, "cohesive_energy_eV_per_atom": 3.9, "band_gap_eV": 0.0, "states_at_fermi_level_per_eV_per_atom": 0.36, "unenhanced_sommerfeld_coefficient_mJ_per_K2_per_mol_of_atoms": 0.85, "density_g_per_cm3": 6.38, "volume_Å3_per_atom": 20.53, "magnetic_order": "antiferromagnetic", "kind_of_order_is_decided_in_this_method": true, "net_moment_μB_per_formula_unit": 0.0, "dimensions_of_bonding": 2, "is_polar": false, "nearest_neighbours_Å": {"V–Se": 2.5, "Pd–Se": 2.52}, "neighbours": {"Pd": "6 Se (4 at 2.52 and 2 at 2.53 Å) [PdSe₆ octahedron]", "V": "6 Se (4 at 2.50 and 2 at 2.52 Å) [VSe₆ octahedron]", "Se1": "2 V at 2.50 Å and 1 Pd at 2.53 Å", "Se2": "2 Pd at 2.52 Å and 1 V at 2.52 Å"}, "shortest_distances_of_other_pairs_Å": {"Pd–Pd": 3.54, "V–V": 3.54, "Pd–V": 3.62}, "lowest_mixture_of_other_formulas": [{"formula": "PdSe2", "space_group": "P-3m1", "share_of_atoms": 0.5, "formation_energy_eV_per_atom": -0.323, "structure_is_by_analogy": true}, {"formula": "V5Se8", "space_group": "C2/m", "share_of_atoms": 0.374, "formation_energy_eV_per_atom": -0.987, "structure_is_from": "the Materials Project"}, {"formula": "V2Se9", "space_group": "C2/c", "share_of_atoms": 0.126, "formation_energy_eV_per_atom": -0.471, "structure_is_from": "the Materials Project"}], "energy_above_that_mixture_meV_per_atom": 52}, "structure": {"cell": {"a": 12.733, "b": 3.539, "c": 6.325, "beta": 120.18}, "sites": [["Pd", "2a", 0, 0, 0], ["V", "2d", 0, 0.5, 0.5], ["Se", "4i", 0.1281, 0, 0.4613], ["Se", "4i", 0.3706, 0, 0.04]], "relaxed_in": "r²SCAN+rVV10", "before_relaxation": {"source": "a calculated one from the Alexandria database", "space_group": "C2/m", "cell": {"a": 13.09, "b": 3.543, "c": 6.348, "beta": 118.67}, "sites": [["Pd", "2a", 0, 0, 0], ["V", "2d", 0, 0.5, 0.5], ["Se", "4i", 0.1247, 0, 0.4559], ["Se", "4i", 0.3737, 0, 0.0519]]}}, "notes_on_the_results": {"notes": ["Through its 6 Se, Pd shares edges with 2 Pd and 4 V. Through its 6 Se, V shares edges with 4 Pd and 2 V.", "The strongest bonds, judged by their lengths, form layers, and the shortest contact between those is Se–Se at 3.35 Å.", "The PdSe₂ in the mixture lies 9 meV per atom below a measured form, which is in space group Pbca (COD 1539273)."]}, "run_times": {"relaxation_and_ground_state": ["The learned potential PET-OMat, first guess at the structure, which DFT may not use (6 atoms): 9 s on 4 vCPUs (AMD EPYC).", "r²SCAN+rVV10 single point, 3 runs (6 atoms): from 19 s (240 k-points, spin-polarised, light settings) to 29 s (240 k-points, light settings) on 4 vCPUs (Intel Xeon), summing to 74 s.", "r²SCAN+rVV10 single point, 9 runs (spin-polarised, light settings): from 9 s (12 atoms, 180 k-points) to 62 s (24 atoms, 72 k-points) on 16 vCPUs, summing to 4.5 min.", "r²SCAN+rVV10 relaxation, 3 runs (spin-polarised): from 30 s (6 atoms, 768 k-points, 5 steps) to 63 s (12 atoms, 384 k-points, 5 steps) on 16 vCPUs (Intel Xeon), summing to 2.3 min.", "r²SCAN+rVV10 single point with band energies (12 atoms, 384 k-points, bands at 266 k-points, spin-polarised): 79 s on 16 vCPUs (Intel Xeon).", "Together these used 2.3 vCPU-hours."]}}